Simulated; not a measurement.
{"formula": "La2CuScS5", "space_group": "Cmc2_1", "property": "Bader charges", "method": {"name": "r²SCAN, with Bader's analysis of the density", "program": "our DFT code", "known_error": "In our tests on over 100 crystals, our DFT code's and VASP's mean charges of an element differed by 0.01 e in the median, and by about 0.3 e at most, in perchlorates, where our DFT code's match a calculation with all the electrons."}, "notes": ["Sites are numbered by element in the order of the structure's list, and are given only where an element's atoms differ by 0.05 e or more.", "A Bader charge is not an oxidation state: in a salt it's usually smaller, and in an alloy it also counts how the atoms share the space.", "Our own script averages the atoms' charges, and gives any maximum of the density on a bond between two like atoms of a non-metal or metalloid to those atoms.", "The remaining notes are on the crystal's structure and ground state.", "r²SCAN puts Cu's and Ag's filled d levels too high, so such a compound's gap is typically 0.6 to 1.1 eV too narrow, and can close."], "caution": "The crystal's structure or ground state is in some doubt; see the notes after the results.", "values": {"mean_charges_e": {"La": 1.91, "Cu": 0.48, "Sc": 1.83, "S": -1.23}, "charges_of_unlike_sites_e": {"S1": -1.09, "S2": -1.29, "S3": -1.27, "S4": -1.31, "S5": -1.18}, "mean_basin_volumes_Å3": {"La": 20.4, "Cu": 12.9, "Sc": 10.2, "S": 25.4}}, "structure": {"cell": {"a": 3.921, "b": 16.68, "c": 11.655}, "sites": [["La", "4a", 0, 0.1113, 0], ["La", "4a", 0, 0.126, 0.3768], ["Cu", "4a", 0, 0.4381, 0.2381], ["Sc", "4a", 0, 0.1936, 0.6765], ["S", "4a", 0, 0.0477, 0.6367], ["S", "4a", 0, 0.2897, 0.0259], ["S", "4a", 0, 0.3086, 0.3278], ["S", "4a", 0, 0.3511, 0.6846], ["S", "4a", 0, 0.4984, 0.9104]], "relaxed_in": "r²SCAN", "starting_structure": "a calculated one from the Alexandria database"}, "ground_state": {"method": "r²SCAN", "program": "our DFT code", "energy_above_hull_meV_per_atom": 16, "magnetic_order": "none"}, "notes_on_the_results": {"notes": ["The remaining notes are on the crystal's structure and ground state.", "The crystal lies 16 meV per atom above another structure of this formula, one built by analogy with a form of La₂BiCuS₅, in space group Pnma."]}, "run_times": {"this_property": ["Our DFT code, r²SCAN single point with Bader charges (18 atoms, 120 k-points): 51 s on 4 vCPUs (AMD EPYC)."]}}